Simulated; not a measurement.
{"series": "Defects on a site of W in bcc W", "what_changes": "the guest", "about": "These values are gathered from the members' own records, and the series may have further members that aren't given here. A pair of members is compared in the methods that have both. The methods disagree on it if two put it in opposite orders, each by more than any stated margin, and it's otherwise too close to tell if one is within that margin. Signs are counted likewise. A percentage is null where the mean size is within the margin. Agreement between methods doesn't show that they're right.", "quantities": [{"quantity": "the relaxation volume, in Å³", "methods_and_checks": ["Plane-wave PAW DFT, from supercells' stresses, with each method on its own lattice. On about 4×4×4 k-points the main method (PBEsol, or RPBE in Fe, Co and Ni) missed 63 measured volumes of solutes and vacancies in elemental metals by just over 25% of their mean size on average, with every clear sign right, which narrowly fails a mark that was set beforehand. It was worst in iron and for both vacancies that were checked, whose contractions came out about twice the measured ones. No compound was checked. The series' departures from straight lines depend on the k-mesh, and are unsure."], "members": [{"member": "Ag on a site of W", "PBEsol": 0.9, "r²SCAN": 1.0, "RPBE": 1.4}, {"member": "Al on a site of W", "PBEsol": -1.4, "r²SCAN": -1.4, "RPBE": -1.3}, {"member": "Au on a site of W", "PBEsol": 1.4, "r²SCAN": 1.5, "RPBE": 1.8}, {"member": "Be on a site of W", "PBEsol": -4.6, "r²SCAN": -4.6, "RPBE": -4.7}, {"member": "Cd on a site of W", "PBEsol": 2.5, "r²SCAN": 2.7, "RPBE": 3.1}, {"member": "Co on a site of W", "PBEsol": -3.9, "r²SCAN": -3.4, "RPBE": -3.6}, {"member": "Cr on a site of W", "PBEsol": -3.8, "r²SCAN": -3.8, "RPBE": -3.7}, {"member": "Cu on a site of W", "PBEsol": -3.0, "r²SCAN": -3.0, "RPBE": -2.7}, {"member": "Fe on a site of W", "PBEsol": -3.6, "r²SCAN": -3.0, "RPBE": -3.3}, {"member": "Ga on a site of W", "PBEsol": -1.3, "r²SCAN": -1.2, "RPBE": -0.9}, {"member": "Ge on a site of W", "PBEsol": -1.4, "r²SCAN": -1.4, "RPBE": -1.1}, {"member": "Hf on a site of W", "PBEsol": 3.3, "r²SCAN": 3.5, "RPBE": 3.9}, {"member": "In on a site of W", "PBEsol": 3.3, "r²SCAN": 3.5, "RPBE": 3.9}, {"member": "Ir on a site of W", "PBEsol": -1.3, "r²SCAN": -1.3, "RPBE": -1.2}, {"member": "Li on a site of W", "PBEsol": -3.0, "r²SCAN": -3.0, "RPBE": -2.9}, {"member": "Mg on a site of W", "PBEsol": 0.3, "r²SCAN": 0.3, "RPBE": 0.6}, {"member": "Mn on a site of W", "PBEsol": -3.5, "r²SCAN": -2.2, "RPBE": -2.9}, {"member": "Mo on a site of W", "PBEsol": -0.3, "r²SCAN": -0.3, "RPBE": -0.3}, {"member": "Nb on a site of W", "PBEsol": 1.5, "r²SCAN": 1.6, "RPBE": 1.6}, {"member": "Ni on a site of W", "PBEsol": -4.0, "r²SCAN": -4.0, "RPBE": -3.7}, {"member": "P on a site of W", "PBEsol": -3.8, "r²SCAN": -3.8, "RPBE": -3.6}, {"member": "Pd on a site of W", "PBEsol": -0.6, "r²SCAN": -0.6, "RPBE": -0.3}, {"member": "Pt on a site of W", "PBEsol": -0.3, "r²SCAN": -0.2, "RPBE": 0.0}, {"member": "Re on a site of W", "PBEsol": -1.1, "r²SCAN": -1.1, "RPBE": -1.1}, {"member": "Rh on a site of W", "PBEsol": -1.6, "r²SCAN": -1.6, "RPBE": -1.4}, {"member": "Ru on a site of W", "PBEsol": -1.9, "r²SCAN": -1.9, "RPBE": -1.8}, {"member": "S on a site of W", "PBEsol": -1.8, "r²SCAN": -1.0, "RPBE": -0.9}, {"member": "Sb on a site of W", "PBEsol": 3.4, "r²SCAN": 3.5, "RPBE": 3.8}, {"member": "Sc on a site of W", "PBEsol": 2.1, "r²SCAN": 2.4, "RPBE": 2.6}, {"member": "Si on a site of W", "PBEsol": -3.1, "r²SCAN": -3.2, "RPBE": -3.2}, {"member": "Sn on a site of W", "PBEsol": 3.4, "r²SCAN": 3.6, "RPBE": 4.0}, {"member": "Ta on a site of W", "PBEsol": 1.6, "r²SCAN": 1.6, "RPBE": 1.7}, {"member": "Ti on a site of W", "PBEsol": -0.7, "r²SCAN": -0.5, "RPBE": -0.4}, {"member": "Y on a site of W", "PBEsol": 6.2, "r²SCAN": 6.9, "RPBE": 7.2}, {"member": "Zn on a site of W", "PBEsol": -1.7, "r²SCAN": -1.7, "RPBE": -1.4}, {"member": "Zr on a site of W", "PBEsol": 3.9, "r²SCAN": 4.2, "RPBE": 4.3}, {"member": "a vacancy of W", "PBEsol": -5.7, "r²SCAN": -5.8, "RPBE": -5.8}, {"member": "vanadium on a site of W", "PBEsol": -2.6, "r²SCAN": -2.6, "RPBE": -2.5}], "agreement": {"margin": 0.7, "all methods": {"on_each_member's_sign": {"agree": 33, "disagree": 0, "too_close_to_tell": 5}, "on_each_pair's_order": {"agree": 583, "disagree": 0, "too_close_to_tell": 120}}, "r²SCAN against PBEsol": {"on_each_member's_sign": {"agree": 33, "disagree": 0, "too_close_to_tell": 5}, "on_each_pair's_order": {"agree": 588, "disagree": 0, "too_close_to_tell": 115}, "mean_difference": 0.155, "mean_absolute_difference_as_percent_of_the_mean_size": 6.7, "mean_absolute_difference_in_changes_between_members_as_percent_of_their_mean_size": 7.9}, "RPBE against PBEsol": {"on_each_member's_sign": {"agree": 33, "disagree": 0, "too_close_to_tell": 5}, "on_each_pair's_order": {"agree": 588, "disagree": 0, "too_close_to_tell": 115}, "mean_difference": 0.3, "mean_absolute_difference_as_percent_of_the_mean_size": 12.8, "mean_absolute_difference_in_changes_between_members_as_percent_of_their_mean_size": 8.8}}}]}